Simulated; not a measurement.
{"formula": "Ca7SnN6", "space_group": "Ibam", "property": "orbital make-up of the electronic states", "method": {"name": "r²SCAN, with Löwdin's projections of the states", "program": "our DFT code", "known_error": "In our tests on 61 crystals, our DFT code and VASP agreed within 0.05 eV on a centre and 1 point on a share nine times in ten, but another choice of orbitals often changes a share by 10 to 60% of itself, and typically moves a centre by 0.1 eV, or by 0.3 for an early metal's d and 0.7 for a metal's p."}, "notes": ["Our DFT code projects the states on free atoms' orbitals, made orthogonal by Löwdin's method, and our own script averages over energy, so counts and shares are approximate.", "A shell's centre is the mean energy of the middle 80% of its filled states, over all its element's atoms, and its marks are the means around their 10% and 90% points. Its count includes its share of the bonds, so a formally empty shell has one too.", "What a shell has below the lowest energy that is counted, as in the 2s bands of N, O and F, is left out, so its count can be short.", "Energies are from the valence-band top, and states are counted down to −12 eV, or −17 for Sn 5s. A shell may have gaps between its marks, so its centre is a mean and needn't be a level. Weight in a distant band can pull a mark far out, and the centre too.", "The shares of the highest filled and the lowest empty state are means over any states that are degenerate with them. Those within 0.3 eV can differ, since a flatter band nearby can outweigh that state.", "The empty d shell of Ca is projected on for the shares, and not for the counts.", "The d shell of Ca is wide enough to take in part of the neighbours' states, so its weight in the filled states can be too high.", "These states are calculated without spin–orbit coupling, which would split Sn 5p.", "The remaining notes are on the crystal's structure and ground state.", "The gap in r²SCAN is typically 20 to 30% too narrow, by our tests."], "caution": "Some of these results are doubtful; see the notes after them.", "values": {"filled_shells": {"Sn 5s": {"electrons_per_atom": 1.0, "centre_eV": -8.19, "lower_mark_eV": -13.9, "upper_mark_eV": -5.5}, "Sn 5p": {"electrons_per_atom": 1.3, "centre_eV": -2.86, "lower_mark_eV": -3.1, "upper_mark_eV": -2.1}, "N 2p": {"electrons_per_atom": 4.7, "centre_eV": -1.09, "lower_mark_eV": -3.0, "upper_mark_eV": -0.2}}, "shares_within_0.3_eV_of_the_valence_band_top_percent": {"N 2p": 82, "Ca 3d": 14, "the rest": 4}, "shares_within_0.3_eV_of_the_conduction_band_bottom_percent": {"Ca 3d": 18, "N 2p": 11, "Sn 5s": 2, "the rest": 69}, "shares_of_the_highest_filled_state_percent": {"N 2p": 85, "Ca 3d": 12, "the rest": 3}, "shares_of_the_lowest_empty_state_percent": {"Ca 3d": 16, "N 2p": 6, "Sn 5s": 2, "the rest": 76}}, "structure": {"cell": {"a": 6.338, "b": 11.767, "c": 12.668}, "sites": [["Ca", "4a", 0, 0, 0.25], ["Ca", "8j", 0.215, 0.0479, 0], ["Ca", "16k", 0.1215, 0.2773, 0.1268], ["Sn", "4b", 0.5, 0, 0.25], ["N", "8j", 0.1215, 0.848, 0], ["N", "16k", 0.2023, 0.3858, 0.3232]], "relaxed_in": "r²SCAN", "starting_structure": "a calculated one from the Materials Project"}, "ground_state": {"method": "r²SCAN", "program": "our DFT code", "energy_above_hull_meV_per_atom": 32, "magnetic_order": "none"}, "notes_on_the_results": {"notes": ["The rest of the states lies in shells that aren't named, such as most elements' outer s, or in no orbital, as between the atoms. At the conduction-band bottom it is so large that the named shells are a poor description. Most metals' empty p shells aren't projected on, so their neighbours' counts and shares take in part of that weight."]}, "run_times": {"this_property": ["Our DFT code, r²SCAN single point with density of states, 2 runs (28 atoms, 5×5×5 k-mesh, 10×10×10 k-mesh for the density of states): 81 to 88 s each on 16 vCPUs (AMD EPYC).", "Of these, the runs added for the analysis of the shells (methods run: r²SCAN) used 22 vCPU-minutes.", "Of these, the runs added for the analysis of the band edges (methods run: r²SCAN) used 23 vCPU-minutes.", "A calculation may also rest on runs that weren't added for it."]}}